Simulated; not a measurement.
{"formula": "GdNiZn", "space_group": "P-62m", "property": "relaxed structure and formation energy", "method": {"name": "r²SCAN", "program": "dft", "known_error": "On alloys and other crystals with few anions or none in our tests, it missed measured formation enthalpies by 0.05 eV per atom and volumes by 1.5% on average. Its competing phases and elements may have used one too. Put on one zero, their energies agreed within 0.13 meV per atom in nine of ten, but about one magnetic run in fifty ended in another state."}, "notes": ["A learned potential took the relaxation's first steps, and DFT finished it. No distortion of lower symmetry was looked for, except any that an order of spins or orbitals brings, so the crystal may be unstable against one.", "The hull is built from a list of measured and predicted phases of these elements, in the same method. Most of those were relaxed by a learned potential and then loosely by DFT, which in a few left the potential's cell as it was.", "In our tests the cohesive energies of 22 transition metals missed by 0.4 eV per atom on average, and a compound carries its elements' errors in proportion.", "The states at the Fermi level are averaged over about 0.1 eV.", "A label such as Ni1 counts that element's sites, in the structure's order.", "The formation energy is relative to ferromagnetic hcp Gd, ferromagnetic fcc Ni and hcp Zn.", "Our list of phases has no other structure of this formula, so none was compared.", "r²SCAN can choose the wrong magnetic order in a metal."], "caution": "Some of these results are doubtful; see the notes after them.", "values": {"formation_energy_eV_per_atom": -0.383, "energy_above_hull_meV_per_atom": 6, "cohesive_energy_eV_per_atom": 3.76, "band_gap_eV": 0.0, "states_at_fermi_level_per_eV_per_atom": 0.69, "unenhanced_sommerfeld_coefficient_mJ_per_K2_per_mol_of_atoms": 1.62, "density_g_per_cm3": 8.71, "volume_Å3_per_atom": 17.87, "magnetic_order": "antiferromagnetic", "kind_of_order_is_decided_in_this_method": false, "net_moment_μB_per_formula_unit": 0.0, "dimensions_of_bonding": 3, "is_polar": false, "nearest_neighbours_Å": {"Ni–Zn": 2.51, "Gd–Ni": 2.83}, "neighbours": {"Gd": "5 Ni (4 at 2.83 and 1 at 2.90 Å), 6 Zn (2 at 3.10 and 4 at 3.14 Å) and 6 Gd (4 at 3.67 and 2 at 3.76 Å)", "Ni1": "6 Zn at 2.51 Å and 3 Gd at 2.90 Å", "Ni2": "3 Zn at 2.74 Å and 6 Gd at 2.83 Å", "Zn": "4 Ni (2 at 2.51 and 2 at 2.74 Å), 2 Zn at 2.88 Å and 6 Gd (2 at 3.10 and 4 at 3.14 Å)"}, "shortest_distances_of_other_pairs_Å": {"Ni–Ni": 3.76}, "lowest_mixture_of_other_formulas": [{"formula": "Gd3Ni6Zn2", "space_group": "Im-3m", "share_of_atoms": 0.367, "formation_energy_eV_per_atom": -0.384, "structure_is_by_analogy": true}, {"formula": "Gd2Ni2Zn", "space_group": "Immm", "share_of_atoms": 0.333, "formation_energy_eV_per_atom": -0.379, "structure_is_by_analogy": true}, {"formula": "GdZn2", "space_group": "Imma", "share_of_atoms": 0.3, "formation_energy_eV_per_atom": -0.405, "structure_is_from": "the Materials Project"}], "energy_above_that_mixture_meV_per_atom": 6}, "structure": {"cell": {"a": 7.026, "c": 3.762}, "sites": [["Gd", "3f", 0.4125, 0, 0], ["Ni", "1a", 0, 0, 0], ["Ni", "2d", "1/3", "2/3", 0.5], ["Zn", "3g", 0.7632, 0, 0.5]], "relaxed_in": "r²SCAN", "before_relaxation": {"source": "a calculated one from the Open Quantum Materials Database", "space_group": "P-62m", "cell": {"a": 7.075, "c": 3.785}, "sites": [["Gd", "3f", 0.4111, 0, 0], ["Ni", "1a", 0, 0, 0], ["Ni", "2d", "1/3", "2/3", 0.5], ["Zn", "3g", 0.76, 0, 0.5]]}}, "notes_on_the_results": {"notes": ["The relaxed crystal is itself among the listed phases, one built by analogy with a form of TbNiZn.", "The magnetic order is undecided, since the lowest states are too close to rank with confidence."]}, "run_times": {"relaxation_and_ground_state": ["r²SCAN single point, 6 runs (9 atoms, spin-polarised): from 17 s (96 k-points) to 76 s (768 k-points) on 4 vCPUs (AMD EPYC), summing to 4.0 min.", "r²SCAN single point, 10 runs (spin-polarised): from 21 s (18 atoms, 180 k-points, light settings) to 86 s (18 atoms, 384 k-points) on 16 vCPUs (AMD EPYC), summing to 7.2 min.", "r²SCAN relaxation, 4 runs (spin-polarised): from 19 s (9 atoms, 270 k-points, 5 steps) to 2.5 min (18 atoms, 384 k-points, 4 steps) on 16 vCPUs (AMD EPYC), summing to 3.8 min.", "r²SCAN single point with band energies (18 atoms, 384 k-points, bands at 141 k-points, spin-polarised): 3.6 min on 16 vCPUs (AMD EPYC).", "Together these used 4.2 vCPU-hours."]}}